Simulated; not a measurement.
{"film": "amorphous In–Ga–Zn oxide (In:Ga:Zn = 3:2:1)", "defect": "an oxygen vacancy", "method": "Plane-wave PAW DFT in VASP 6.6.1, with the potentials In_d, Ga_d_GW, Zn, O and H, at 450 eV, in a periodic amorphous cell of about 72 metal atoms, made self-consistent at the one k-point (¼, ¼, ¼). Each run begins with a rough one in PBEsol, which in a charged cell gives a BRMIX warning, as it starts from neutral atoms. Every run is a single point at a structure that r²SCAN relaxed in our DFT code, in a cell that a learned potential had quenched. A defect's structure is a minimum from a search about one site. It needn't be the lowest there, nor its charge the stable one. The cell has one defect for about 100 O, and a uniform background cancels any charge. Its O are matched to the perfect film's by the least movement, which also names any vacant site, and a distance from the defect is from the nearest of that site and its H. The O K edge is the absorption of X-rays by one O's 1s electron, in the dipole approximation, as the mean of three polarisations. The cell is made self-consistent, without spin, with a whole 1s electron or half of one taken from that O and from the cell, in the meta-GGA r²SCAN or LAK. With that density held, the empty levels are found at four special k-points. A line's energy is its level, plus the cost in total energy of the whole hole in the same functional, plus one constant for each method, which puts crystalline ZnO's highest peak at 537.6 eV, the median of seven published spectra, which span 1.1 eV. Lines are Gaussians, 1 eV wide at half height, and there are no vibrations or excitations of a second electron. Everything is for 528 to 548 eV. The edge is where the cross-section first reaches 0.25 Mb, the mean energy is weighted by it, and a peak is a maximum that stands out by 3% of the highest. An initial-state shift is the depth of r²SCAN's 1s level with no hole, less the mean in the perfect cell. For that, the levels of the half of the atoms that lie furthest from the defect are aligned with the perfect cell's. The O is the hydroxyl's, or at a vacancy the one within 4 Å whose level the vacancy changes most, up or down. It's compared with the O at the same site of the perfect film. A film's spectrum would be the mean over all its O. In, Ga and Zn count as bonded to O within 2.65, 2.35 and 2.5 Å, and to H within 2.45, 2.2 and 2.25, and H to O within 1.3. Sites with no such form, which can be most of them, give no value. Two sites that lead to one form count once, and a quantity is over those that have it in all its methods.", "film's_making": "The film is modelled by 8 cubic, periodic and stoichiometric cells of 174 atoms, with no surface and no hydrogen of their own. A learned potential cooled each from a melt, at 10 K/ps from 1,900 to 700 K, at no pressure. r²SCAN relaxed the cells to zero pressure, though a cube keeps a shear stress of about 1 GPa, and aged them: it put a vacancy (neutral, and +2) or a proton at each O, or a hydride beside each metal atom, relaxed, undid that and relaxed again, and kept any form that was over 0.04 eV lower with no O–O or metal–metal bond. A wider search can still find lower ones. A sputtered or ALD film isn't made so, and its structure may differ.", "known_errors": "At three sites in r²SCAN with a whole hole, a 3×3×3 mesh in place of the four k-points changed the cross-section by 1% on average, and moved the edge and peaks by at most 0.1 eV, though a faint peak can come or go. No larger cell was tried, and no second code has repeated a spectrum.", "lab_check": "Six measured peaks of crystalline β-Ga₂O₃, In₂O₃ and Mg(OH)₂ were compared with our nearest ones. On the scale that we had fixed beforehand, from the highest peaks of ZnO and MgO, r²SCAN's with a whole hole were 1.0 eV off on average, or 30% of the peaks' spacing, which misses our bar of 15%. That matched different peaks of MgO, so after seeing the spectra we set the scale here on ZnO alone. On it the miss is 0.5 eV (15%) with a whole hole in either functional, which is no fresh test. Half a hole does as well on the oxides, but gives no separate first peak in the hydroxide. The heights weren't checked, and we found no measured spectrum of a film like these or of a defect.", "summary_of": "O K edges", "density_g/cm³": 6.15, "cells": 8, "the change from the perfect film in the edge of the most changed O within 4 Å at charge +2, in eV": {"values": 36, "how_many_of_those_are_of_a_form_that": {"lies over another that a wider search found at its site": 7, "leaves a lasting rearrangement of the film": 11, "relaxes to another structure in HSE06": 1}, "mean": {"r²SCAN, whole hole": -0.2, "r²SCAN, half a hole": -0.24, "LAK, whole hole": -0.25}, "standard_deviation": {"r²SCAN, whole hole": 0.52, "r²SCAN, half a hole": 0.5, "LAK, whole hole": 0.53}, "least": {"r²SCAN, whole hole": -1.77, "r²SCAN, half a hole": -1.76, "LAK, whole hole": -1.76}, "most": {"r²SCAN, whole hole": 0.84, "r²SCAN, half a hole": 0.7, "LAK, whole hole": 0.83}, "mean_by_the_atom's_neighbours,_or_for_a_hydroxyl's_H_by_its_O's": {"In2Ga (4 values)": {"r²SCAN, whole hole": -0.31, "r²SCAN, half a hole": -0.35, "LAK, whole hole": -0.34}, "In2GaZn (5 values)": {"r²SCAN, whole hole": 0.01, "r²SCAN, half a hole": 0.06, "LAK, whole hole": -0.08}, "In3 (3 values)": {"r²SCAN, whole hole": -0.79, "r²SCAN, half a hole": -0.74, "LAK, whole hole": -0.89}, "In3Ga (4 values)": {"r²SCAN, whole hole": 0.04, "r²SCAN, half a hole": 0.0, "LAK, whole hole": 0.0}, "In4 (3 values)": {"r²SCAN, whole hole": -0.48, "r²SCAN, half a hole": -0.44, "LAK, whole hole": -0.58}, "InGa2 (3 values)": {"r²SCAN, whole hole": -0.1, "r²SCAN, half a hole": -0.15, "LAK, whole hole": -0.14}, "InGaZn (5 values)": {"r²SCAN, whole hole": 0.05, "r²SCAN, half a hole": -0.01, "LAK, whole hole": 0.05}, "InGaZn2 (3 values)": {"r²SCAN, whole hole": -0.33, "r²SCAN, half a hole": -0.61, "LAK, whole hole": -0.36}}}, "the change from the perfect film in the edge of the most changed O within 4 Å at charge 0, in eV": {"values": 32, "how_many_of_those_are_of_a_form_that": {"relaxes to another structure in HSE06": 3, "is shallow in r²SCAN, and may ionise in a larger cell": 5, "leaves a lasting rearrangement of the film": 2}, "mean": {"r²SCAN, whole hole": -0.31, "r²SCAN, half a hole": -0.39, "LAK, whole hole": -0.33}, "standard_deviation": {"r²SCAN, whole hole": 0.29, "r²SCAN, half a hole": 0.34, "LAK, whole hole": 0.29}, "least": {"r²SCAN, whole hole": -1.02, "r²SCAN, half a hole": -1.06, "LAK, whole hole": -1.05}, "most": {"r²SCAN, whole hole": 0.3, "r²SCAN, half a hole": 0.24}, "mean_by_the_atom's_neighbours,_or_for_a_hydroxyl's_H_by_its_O's": {"In2Ga (7 values)": {"r²SCAN, whole hole": -0.23, "r²SCAN, half a hole": -0.25, "LAK, whole hole": -0.25}, "In3 (3 values)": {"r²SCAN, whole hole": -0.54, "r²SCAN, half a hole": -0.61, "LAK, whole hole": -0.58}, "InGaZn (7 values)": {"r²SCAN, whole hole": -0.18, "r²SCAN, half a hole": -0.21, "LAK, whole hole": -0.19}}}, "the change from the perfect film in the mean energy of the most changed O within 4 Å at charge +2, in eV": {"values": 36, "how_many_of_those_are_of_a_form_that": {"lies over another that a wider search found at its site": 7, "leaves a lasting rearrangement of the film": 11, "relaxes to another structure in HSE06": 1}, "mean": {"r²SCAN, whole hole": -0.07, "r²SCAN, half a hole": -0.14, "LAK, whole hole": -0.09}, "standard_deviation": {"r²SCAN, whole hole": 0.21, "r²SCAN, half a hole": 0.24, "LAK, whole hole": 0.22}, "least": {"r²SCAN, whole hole": -0.53, "r²SCAN, half a hole": -0.87, "LAK, whole hole": -0.52}, "most": {"r²SCAN, whole hole": 0.42, "r²SCAN, half a hole": 0.47, "LAK, whole hole": 0.43}, "mean_by_the_atom's_neighbours,_or_for_a_hydroxyl's_H_by_its_O's": {"In2Ga (4 values)": {"r²SCAN, whole hole": -0.01, "r²SCAN, half a hole": -0.11, "LAK, whole hole": -0.04}, "In2GaZn (5 values)": {"r²SCAN, whole hole": -0.09, "r²SCAN, half a hole": -0.13, "LAK, whole hole": -0.1}, "In3 (3 values)": {"r²SCAN, whole hole": -0.1, "r²SCAN, half a hole": -0.21, "LAK, whole hole": -0.11}, "In3Ga (4 values)": {"r²SCAN, whole hole": 0.14, "r²SCAN, half a hole": 0.09, "LAK, whole hole": 0.14}, "In4 (3 values)": {"r²SCAN, whole hole": 0.08, "r²SCAN, half a hole": -0.01, "LAK, whole hole": 0.06}, "InGa2 (3 values)": {"r²SCAN, whole hole": -0.23, "r²SCAN, half a hole": -0.31}, "InGaZn (5 values)": {"r²SCAN, whole hole": -0.1, "r²SCAN, half a hole": -0.09, "LAK, whole hole": -0.11}, "InGaZn2 (3 values)": {"r²SCAN, whole hole": -0.24, "r²SCAN, half a hole": -0.29, "LAK, whole hole": -0.25}}}, "the change from the perfect film in the mean energy of the most changed O within 4 Å at charge 0, in eV": {"values": 32, "how_many_of_those_are_of_a_form_that": {"relaxes to another structure in HSE06": 3, "is shallow in r²SCAN, and may ionise in a larger cell": 5, "leaves a lasting rearrangement of the film": 2}, "mean": {"r²SCAN, whole hole": 0.0, "r²SCAN, half a hole": -0.09, "LAK, whole hole": 0.0}, "standard_deviation": {"r²SCAN, whole hole": 0.24, "LAK, whole hole": 0.23}, "least": {"r²SCAN, whole hole": -0.41, "r²SCAN, half a hole": -0.53, "LAK, whole hole": -0.39}, "most": {"r²SCAN, whole hole": 0.92, "r²SCAN, half a hole": 0.84, "LAK, whole hole": 0.9}, "mean_by_the_atom's_neighbours,_or_for_a_hydroxyl's_H_by_its_O's": {"In2Ga (7 values)": {"r²SCAN, whole hole": 0.04, "r²SCAN, half a hole": -0.04, "LAK, whole hole": 0.04}, "In3 (3 values)": {"r²SCAN, whole hole": -0.06, "r²SCAN, half a hole": -0.17, "LAK, whole hole": -0.06}, "InGaZn (7 values)": {"r²SCAN, whole hole": -0.01, "r²SCAN, half a hole": -0.08, "LAK, whole hole": -0.01}}}, "the edge of the most changed O within 4 Å at charge +2, in eV": {"values": 36, "how_many_of_those_are_of_a_form_that": {"lies over another that a wider search found at its site": 7, "leaves a lasting rearrangement of the film": 11, "relaxes to another structure in HSE06": 1}, "mean": {"r²SCAN, whole hole": 531.82, "r²SCAN, half a hole": 531.72, "LAK, whole hole": 531.72}, "standard_deviation": {"r²SCAN, whole hole": 0.62, "r²SCAN, half a hole": 0.62, "LAK, whole hole": 0.65}, "least": {"r²SCAN, whole hole": 530.45, "r²SCAN, half a hole": 530.4, "LAK, whole hole": 530.28}, "most": {"r²SCAN, whole hole": 532.98, "r²SCAN, half a hole": 532.88, "LAK, whole hole": 532.92}, "mean_by_the_atom's_neighbours,_or_for_a_hydroxyl's_H_by_its_O's": {"In2Ga (4 values)": {"r²SCAN, whole hole": 531.66, "r²SCAN, half a hole": 531.53, "LAK, whole hole": 531.58}, "In2GaZn (5 values)": {"r²SCAN, whole hole": 532.07, "r²SCAN, half a hole": 532.02, "LAK, whole hole": 531.94}, "In3 (3 values)": {"r²SCAN, whole hole": 530.83, "r²SCAN, half a hole": 530.75, "LAK, whole hole": 530.67}, "In3Ga (4 values)": {"r²SCAN, whole hole": 531.92, "r²SCAN, half a hole": 531.78, "LAK, whole hole": 531.86}, "In4 (3 values)": {"r²SCAN, whole hole": 531.14, "r²SCAN, half a hole": 531.01, "LAK, whole hole": 531.04}, "InGa2 (3 values)": {"r²SCAN, whole hole": 532.4, "r²SCAN, half a hole": 532.35, "LAK, whole hole": 532.32}, "InGaZn (5 values)": {"r²SCAN, whole hole": 531.9, "r²SCAN, half a hole": 531.85, "LAK, whole hole": 531.82}, "InGaZn2 (3 values)": {"r²SCAN, whole hole": 532.06, "r²SCAN, half a hole": 531.86, "LAK, whole hole": 531.96}}}, "the edge of the most changed O within 4 Å at charge 0, in eV": {"values": 32, "how_many_of_those_are_of_a_form_that": {"relaxes to another structure in HSE06": 3, "is shallow in r²SCAN, and may ionise in a larger cell": 5, "leaves a lasting rearrangement of the film": 2}, "mean": {"r²SCAN, whole hole": 531.68, "r²SCAN, half a hole": 531.54, "LAK, whole hole": 531.63}, "standard_deviation": {"r²SCAN, whole hole": 0.6, "r²SCAN, half a hole": 0.67, "LAK, whole hole": 0.61}, "mean_by_the_atom's_neighbours,_or_for_a_hydroxyl's_H_by_its_O's": {"In2Ga (7 values)": {"r²SCAN, whole hole": 531.68, "r²SCAN, half a hole": 531.56, "LAK, whole hole": 531.66}, "In3 (3 values)": {"r²SCAN, whole hole": 530.9, "r²SCAN, half a hole": 530.75, "LAK, whole hole": 530.83}, "InGaZn (7 values)": {"r²SCAN, whole hole": 531.69, "r²SCAN, half a hole": 531.6, "LAK, whole hole": 531.61}}}, "the mean energy of the most changed O within 4 Å at charge +2, in eV": {"values": 36, "how_many_of_those_are_of_a_form_that": {"lies over another that a wider search found at its site": 7, "leaves a lasting rearrangement of the film": 11, "relaxes to another structure in HSE06": 1}, "mean": {"r²SCAN, whole hole": 538.42, "r²SCAN, half a hole": 538.64, "LAK, whole hole": 538.38}, "standard_deviation": {"r²SCAN, whole hole": 0.22, "r²SCAN, half a hole": 0.29, "LAK, whole hole": 0.23}, "least": {"r²SCAN, whole hole": 538.09, "r²SCAN, half a hole": 538.15, "LAK, whole hole": 538.05}, "most": {"r²SCAN, whole hole": 538.84, "r²SCAN, half a hole": 539.18, "LAK, whole hole": 538.84}, "mean_by_the_atom's_neighbours,_or_for_a_hydroxyl's_H_by_its_O's": {"In2Ga (4 values)": {"r²SCAN, whole hole": 538.34, "r²SCAN, half a hole": 538.5, "LAK, whole hole": 538.29}, "In2GaZn (5 values)": {"r²SCAN, whole hole": 538.4, "r²SCAN, half a hole": 538.64, "LAK, whole hole": 538.35}, "In3 (3 values)": {"r²SCAN, whole hole": 538.18, "r²SCAN, half a hole": 538.27, "LAK, whole hole": 538.15}, "In3Ga (4 values)": {"r²SCAN, whole hole": 538.62, "r²SCAN, half a hole": 538.8, "LAK, whole hole": 538.61}, "In4 (3 values)": {"r²SCAN, whole hole": 538.28, "r²SCAN, half a hole": 538.41, "LAK, whole hole": 538.27}, "InGa2 (3 values)": {"r²SCAN, whole hole": 538.34, "r²SCAN, half a hole": 538.68, "LAK, whole hole": 538.29}, "InGaZn (5 values)": {"r²SCAN, whole hole": 538.6, "r²SCAN, half a hole": 538.88, "LAK, whole hole": 538.55}, "InGaZn2 (3 values)": {"r²SCAN, whole hole": 538.43, "r²SCAN, half a hole": 538.68, "LAK, whole hole": 538.38}}}, "the mean energy of the most changed O within 4 Å at charge 0, in eV": {"values": 32, "how_many_of_those_are_of_a_form_that": {"relaxes to another structure in HSE06": 3, "is shallow in r²SCAN, and may ionise in a larger cell": 5, "leaves a lasting rearrangement of the film": 2}, "mean": {"r²SCAN, whole hole": 538.48, "r²SCAN, half a hole": 538.65, "LAK, whole hole": 538.45}, "standard_deviation": {"r²SCAN, whole hole": 0.34, "r²SCAN, half a hole": 0.45, "LAK, whole hole": 0.34}, "most": {"r²SCAN, whole hole": 539.23, "r²SCAN, half a hole": 539.56, "LAK, whole hole": 539.19}, "mean_by_the_atom's_neighbours,_or_for_a_hydroxyl's_H_by_its_O's": {"In2Ga (7 values)": {"r²SCAN, whole hole": 538.4, "r²SCAN, half a hole": 538.57, "LAK, whole hole": 538.38}, "In3 (3 values)": {"r²SCAN, whole hole": 538.24, "r²SCAN, half a hole": 538.29, "LAK, whole hole": 538.21}, "InGaZn (7 values)": {"r²SCAN, whole hole": 538.55, "r²SCAN, half a hole": 538.75, "LAK, whole hole": 538.5}}}}